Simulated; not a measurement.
{"formula": "V12Zn3Ga", "space_group": "Pmmm", "property": "orbital make-up of the electronic states", "method": {"name": "r²SCAN, with Löwdin's projections of the states", "program": "our DFT code", "known_error": "In our tests on 61 crystals, our DFT code and VASP agreed within 0.05 eV on a centre and 1 point on a share nine times in ten, but another choice of orbitals often changes a share by 10 to 60% of itself, and typically moves a centre by 0.1 eV, or by 0.3 for an early metal's d and 0.7 for a metal's p."}, "notes": ["Our DFT code projects the states on free atoms' orbitals, made orthogonal by Löwdin's method, and our own script averages over energy, so counts and shares are approximate.", "A shell's centre is the mean energy of the middle 80% of its filled states, over all its element's atoms, and its marks are the means around their 10% and 90% points. Its count includes its share of the bonds, so a formally empty shell has one too.", "In our tests against measurement (in arXiv:1505.05245 and arXiv:2007.11150), r²SCAN put the d states of Zn and Cd 1.6 to 3.2 eV too high.", "Energies are from the Fermi level, and states are counted down to −17 eV. A shell may have gaps between its marks, so its centre is a mean and needn't be a level. Weight in a distant band can pull a mark far out, and the centre too.", "Densities of states are of both spins, and are converged to about 5%, except beside narrow peaks and in dips. Those at the Fermi level are averaged over about 0.1 eV, so beside a steep edge they take in its tail.", "The rest of the states lies in shells that aren't named, such as most elements' outer s, or in no orbital, as between the atoms. Most metals' empty p shells aren't projected on, so their neighbours' counts and shares take in part of that weight.", "The remaining notes are on the crystal's structure and ground state.", "r²SCAN can give a metal moments that are too large, or that the real one lacks, and can choose the wrong order."], "caution": "The crystal's structure or ground state is in some doubt; see the notes after the results.", "values": {"filled_shells": {"V 3d": {"electrons_per_atom": 4.0, "centre_eV": -1.52, "lower_mark_eV": -3.4, "upper_mark_eV": -0.4}, "Zn 3d": {"electrons_per_atom": 9.9, "centre_eV": -7.31, "lower_mark_eV": -7.4, "upper_mark_eV": -7.2}, "Ga 4s": {"electrons_per_atom": 1.2, "centre_eV": -7.37, "lower_mark_eV": -8.5, "upper_mark_eV": -4.4}, "Ga 4p": {"electrons_per_atom": 2.8, "centre_eV": -2.97, "lower_mark_eV": -4.8, "upper_mark_eV": -1.0}}, "states_at_the_fermi_level_per_eV_per_atom": 1.0, "mean_states_per_eV_per_atom_in_ranges_from_the_fermi_level": {"−1.5 to 0 eV": 1.18, "−0.3 to 0 eV": 0.88, "0 to 0.3 eV": 0.87, "0 to 1.5 eV": 0.83}, "shares_at_the_fermi_level_percent": {"V 3d": 85, "Ga 4p": 1, "Zn 3d": 1, "the rest": 13}, "states_at_the_fermi_level_per_eV_per_atom_of_its_element": {"V 3d": 1.13, "Zn 3d": 0.037, "Ga 4s": 0.026, "Ga 4p": 0.21}}, "structure": {"cell": {"a": 4.761, "b": 4.803, "c": 9.582}, "sites": [["V", "2m", 0, 0.2515, 0], ["V", "2n", 0, 0.2504, 0.5], ["V", "2s", 0.5, 0, 0.1245], ["V", "2s", 0.5, 0, 0.3729], ["V", "4x", 0.2514, 0.5, 0.2498], ["Zn", "1f", 0.5, 0.5, 0], ["Zn", "2q", 0, 0, 0.2502], ["Ga", "1h", 0.5, 0.5, 0.5]], "relaxed_in": "r²SCAN", "starting_structure": "a calculated one from the Alexandria database"}, "ground_state": {"method": "r²SCAN", "program": "our DFT code", "energy_above_hull_meV_per_atom": 32, "magnetic_order": "antiferromagnetic"}, "notes_on_the_results": {"notes": ["Within 1.5 eV of the Fermi level the density of states, per eV and atom and averaged over about 0.1 eV, is highest (1.72) at −1.40 eV. It stays above half of that from −2.23 to −0.83 eV, which reaches beyond those 1.5 eV. Within 1.5 eV of the Fermi level it is lowest (0.51) at +0.75 eV.", "The remaining notes are on the crystal's structure and ground state.", "In its magnetic order, a distortion shifts atoms by up to 0.09 Å, which is averaged out in the structure that is given."]}, "run_times": {"this_property": ["Our DFT code, r²SCAN single point with density of states (16 atoms, 256 k-points, 1,372-point k-mesh for the density of states, spin-polarised): 3.9 min on 16 vCPUs (AMD EPYC)."]}}